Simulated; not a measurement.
{"formula": "TiRh3", "space_group": "Pm-3m", "property": "sound speeds, the Debye temperature, and rough estimates of the thermal conductivity", "method": {"name": "Christoffel's equation for sound, starting from the crystal as relaxed in vdW-DF2", "program": "VASP 6.6.1", "run_in": "vdW-DF2", "by_quantity": ["Debye temperature, longitudinal speed of sound, transverse speed of sound: vdW-DF2, from the elastic constants"], "in_general": "The elastic constants, from strained cells in the ground state's own method, give the speeds and the Debye temperature. Cahill's model gives the conductivity of a glass, and Slack's formula a rough one for the crystal, with no scattering calculated and the anharmonicity guessed from Poisson's ratio. In our test on 51 measured crystals, with r²SCAN's elastic constants, Slack's was typically off by a factor of 2.6, either way. The ground state's own program gives the stresses. Our own scripts fit the elastic constants to them, and apply the published formulas."}, "structure": {"cell": {"a": 3.947}, "sites": [["Ti", "1a", 0, 0, 0], ["Rh", "3c", 0, 0.5, 0.5]], "relaxed_in": "vdW-DF2", "starting_structure": "a measured one from the Crystallography Open Database"}, "values": {"longitudinal_sound_speed_of_a_polycrystal_in_km/s": 5.79, "shear_sound_speed_of_a_polycrystal_in_km/s": 3.27, "Debye_mean_of_the_sound_speeds_in_km/s": 3.61, "highest_sound_speed_in_any_direction_in_km/s": 6.1, "lowest_sound_speed_in_any_direction_in_km/s": 2.75, "acoustic_impedance_of_a_polycrystal_in_MRayl": 55.7, "Debye_temperature_from_the_elastic_constants_in_K": 433, "least_lattice_thermal_conductivity_at_300_K_by_Cahill's_model_in_W/(m_K)": 0.97, "lattice_thermal_conductivity_at_300_K_by_Slack's_formula_in_W/(m_K)": null}, "notes_on_the_results": {"notes": ["Sound, from the elastic constants by VASP's vdW-DF2: in a polycrystal 5.79 km/s lengthwise and 3.27 in shear, from a bulk modulus of 186 GPa, a shear modulus of 103 GPa and a density of 9.63 g/cm³. Its acoustic impedance is 55.7 MRayl.", "The three waves' speeds in km/s are 5.42, 3.67 and 3.67 along a. Over all directions they range from 2.75 to 6.10.", "Debye temperature: 433 K, from a mean speed of 3.61 km/s, which is over the single crystal's directions and weights the slowest waves most.", "Cahill's model gives 0.97 W/(m K) at 300 K for the conductivity that its lattice would have as a glass, which is roughly the least that it could have.", "In vdW-DF2 it is a metal, whose electrons carry and scatter heat, so Slack's estimate is left out."]}, "run_times": {"this_calculation": ["The learned potential PET-OMat, finite-difference Hessian to precondition DFT's relaxation, 2 runs (4 atoms): 1 s each on 4 vCPUs (Intel Xeon).", "VASP, vdW-DF2 relaxation in a fixed cell for the elastic constants, 2 runs (4 atoms, 19×19×19 k-mesh, 1 step): 4.2 to 4.9 min each on 16 vCPUs (AMD EPYC).", "Together these used 2.4 vCPU-hours."]}}